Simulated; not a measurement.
{"property": "XPS core-level shifts at a defect", "host": "bulk 2H-MoS₂", "formula": "MoS2", "space_group": "P6_3/mmc", "defect": "C on a site of S next to Se on a site of S", "symbol": "C_S–Se_S(0)", "charge": 0, "series": ["Core-level shifts of Se in bulk 2H-MoS₂", "Core-level shifts of the host's atoms around a guest on a site of S next to Se on a site of S in bulk 2H-MoS₂"], "method": "Every value is calculated by DFT, and not measured, in the plane-wave PAW program VASP 6.6.1. The cell has 120 sites, on the measured lattice (Physical Review B 65, 0921051, 2002), with one mean-value k-point, a cutoff of 410 eV and the PAW files C, Mo_sv, S_GW and Se_GW. The start is the lowest state of this charge in an earlier search of many sites, shapes and spins, in r²SCAN and HSE06. Its relaxation is in the meta-GGA r²SCAN, as a closed shell. That state's bonds, charges and core levels are used to choose at most three atoms, within 5.5 Å of the defect. On that structure, r²SCAN, the screened hybrid HSE06 and the GGA PBEsol give each one's binding energy as the difference of two total energies (ΔSCF), without and with a whole core hole. Its electron leaves the cell, the valence electrons relax, and the atoms and the other core electrons are held. The hole has no spin, and there is no spin–orbit coupling. Such an energy holds a constant of the PAW file, so only its shift is given, from a reference in the same supercell. Our own code aligns each cell with the perfect one by its far atoms' core levels, and takes out the potential of a charged defect's images, as Kumagai and Oba's point charges (Phys. Rev. B 89, 195205) in the crystal's calculated static permittivity. Bader charges are from critic2, with the smooth valence density summed in the whole density's basins, so they can differ from all-electron ones. The warm-ups start from neutral atoms' density, which in a charged cell draws a harmless warning from VASP's mixer (BRMIX).", "definitions": "A positive shift is to a higher binding energy. It's that between two peaks of one sample, with one Fermi level, in the limit of few defects. A defect that moves the Fermi level also moves all the peaks together, which isn't counted. A charged defect's own potential is counted, with no screening by free carriers or by a nearby defect of the other sign. The initial-state part is from the Kohn–Sham core level in the ground state, and the screening part is the rest, which is negative where the electrons screen the hole better than at the reference. The final state is the one that an SCF with a closed shell reached, and there are no satellites, widths or intensities. Few atoms lie beside a dilute defect, so a shift doesn't show that its peak could be seen. A small v is a vacancy.", "lab_check": "This method missed its lab check, whose mark was a mean miss of 25%. On 36 shifts of a host's atom with one or two known bonds changed, r²SCAN's mean miss was 0.63 eV, or 56% of the measured shifts' mean size (59% in HSE06 and 52% in PBEsol). Of the 34 that were measured at 0.3 eV or more, it gave 33 the right sign and 1 almost no shift, but it gave the smaller shift of Si–H in silicon the wrong sign. All are lines of O, C, Si, Ge or As, so no metal's line was checked, and none was measured at a lone defect in a bulk crystal. They are of the same bond at a surface, at an interface or in a film, where its strain, screening and charge differ. Our shift was too large in 13 of the 14 where our defect was charged (mostly O–H), and too small in 15 of the 22 where it was neutral. On 6 shifts between two forms of a guest, mostly in heavily doped or implanted samples, r²SCAN's mean miss was 2.55 eV (89%), with every sign right. Most of that miss is from two shifts in SiO₂ between forms of opposite charge, which it made about 2.5 times too large.", "known_error": "In our tests in r²SCAN, a cell about twice as large moved 35 shifts at 16 charged defects by a mean 0.02 eV (1.5% of their mean size) and at most 0.08, and 12 shifts at 6 neutral ones by a mean 0.04 eV (6%) and at most 0.15, at a deep defect in silicon. A cutoff of 600 eV with harder PAW files for the light elements moved 20 shifts by a mean 0.01 eV (0.7%). Like atoms' core levels in the perfect cells differ by up to 0.04 eV, and mostly by under 0.01, so a shift of under 0.1 eV means little. Searching 61 defects again, with three times the random moves, found a lower state at 7 of their 183 stable charges (4%).", "notes": ["In our test on one pair of gas molecules, the frozen core of this PAW file for Mo made the Mo 3d shift 7% larger than all-electron ΔSCF's in PySCF."], "lines": [{"line": "C 1s", "atom": "C1", "which": "the defect's own C", "neighbours_in_r²SCAN": "3 Mo at 2.01 to 2.02 Å", "Bader_charge_in_r²SCAN_e": -0.88, "against": "the line of C_S(-2) in the same crystal", "no_value": {"r²SCAN": "With the core hole, the far atoms feel about half of the usual charge or less, by a rough test of ours. So unless a filled defect level is only polarised, the valence band may have given the defect much of an electron, leaving a hole spread over the cell, whose energy this cell can't give."}}, {"line": "Se 3d", "atom": "Se2", "which": "the defect's own Se", "neighbours_in_r²SCAN": "3 Mo at 2.55 Å, 1 C at 2.63 Å and 6 S at 3.22 Å", "Bader_charge_in_r²SCAN_e": -0.34, "against": "the line of Se_S(0) in the same crystal", "shift_eV": {"r²SCAN": -0.02, "HSE06": 0.03, "PBEsol": -0.01}, "agreement_between_methods": "The three methods agree that it's within 0.1 eV of zero. They span 0.05 eV.", "parts_in_r²SCAN_eV": {"initial_state": 0.12, "screening": -0.14}, "alignment_and_images_included_in_r²SCAN_eV": -0.06, "reference_sites_in_r²SCAN": [{"neighbours": "3 Mo at 2.52 Å and 7 S at 3.19 to 3.23 Å", "Bader_charge_e": -0.41}]}, {"line": "Mo 3d", "atom": "Mo5", "which": "the Mo whose bonds the defect changes most, or one of several such, which is on or near a site of its own, 2.0 Å from the nearest part of the defect", "neighbours_in_r²SCAN": "1 C at 2.02 Å, 4 S at 2.40 to 2.41 Å and 1 Se at 2.55 Å", "Bader_charge_in_r²SCAN_e": 1.28, "against": "the line of Mo in the perfect crystal", "shift_eV": {"r²SCAN": -0.22, "HSE06": -0.22, "PBEsol": -0.22}, "agreement_between_methods": "The three methods agree on the sign. They span 0.00 eV, or 0% of their mean size.", "parts_in_r²SCAN_eV": {"initial_state": -0.24, "screening": 0.02}, "alignment_and_images_included_in_r²SCAN_eV": -0.06, "reference_sites_in_r²SCAN": [{"neighbours": "6 S at 2.40 Å", "Bader_charge_e": 1.26}]}], "structure_in_r²SCAN": {"shape": "One C lies 0.75 Å from a 3-fold site of S, with 3 Mo at 2.01 to 2.02 Å. One Se lies on a 3-fold site of S, with 3 Mo at 2.55 Å, 1 C at 2.63 Å and 6 S at 3.22 Å. Those two atoms are 2.63 Å apart.", "largest_force_eV_per_Å": 0.01, "triplet_above_the_closed_shell_at_this_structure_and_k_point_eV": 0.66, "nearest_and_most_shifted_atoms": {"columns": "atom, x, y and z (Å from the defect's middle), Bader charge (e), and initial-state shift (eV; C 1s, Mo 3d, S 2p and Se 3d) from its own site in the perfect crystal, or for one of the defect's own atoms from its reference", "rows": ["C1 0.000 0.000 -1.315 -0.88 +2.01", "Se2 0.000 0.000 1.315 -0.34 +0.12", "Mo3 1.581 0.913 -0.465 +1.28 -0.24", "Mo4 -1.581 0.913 -0.464 +1.28 -0.24", "Mo5 0.000 -1.826 -0.463 +1.28 -0.24", "S6 3.205 -0.010 1.046 -0.65 -0.05", "S7 -3.206 -0.010 1.046 -0.64 -0.05", "S8 -1.612 -2.771 1.048 -0.64 -0.05", "S9 -1.594 2.783 1.046 -0.65 -0.05", "S10 -3.131 -0.006 -2.060 -0.63 -0.05", "S11 1.613 -2.772 1.048 -0.65 -0.05", "S12 3.132 -0.006 -2.061 -0.63 -0.05", "S13 1.595 2.784 1.045 -0.65 -0.05", "S14 -1.562 2.715 -2.060 -0.63 -0.05", "S15 1.569 -2.711 -2.059 -0.63 -0.05", "S16 -1.569 -2.711 -2.059 -0.63 -0.05", "Mo17 -3.178 -1.836 -0.516 +1.26 -0.06", "Mo18 3.178 -1.837 -0.517 +1.26 -0.06", "Mo19 0.000 3.673 -0.518 +1.26 -0.06"]}, "references": {"C_S(-2)": "One C lies 0.51 Å from a 3-fold site of S, with 3 Mo at 2.02 to 2.03 Å.", "Se_S(0)": "One Se lies on a 3-fold site of S, with 3 Mo at 2.52 Å and 7 S at 3.19 to 3.23 Å."}, "primitive_cell_Å": ["3.1690 0.0000 0.0000", "-1.5845 2.7444 0.0000", "0.0000 0.0000 12.3240"], "supercell_matrix": [[4, 0, 0], [0, -1, -1], [3, 5, 0]], "nearest_image_Å": 12.7}, "run_times": ["r²SCAN relaxation in VASP, with core levels and a triplet's single point, 3 runs (120 atoms): 530 to 1,025 s each on 16 vCPUs (AMD EPYC).", "r²SCAN relaxation of the perfect cell in VASP, with core levels (120 atoms): 295 s on 16 vCPUs (AMD EPYC).", "r²SCAN single point in VASP, and its Bader charges in critic2, 4 runs (120 atoms): 170 to 639 s each on 16 vCPUs (AMD EPYC).", "r²SCAN single points without a core hole and with each, in VASP, from a semilocal warm-up, 5 runs (120 atoms): 483 to 836 s each on 16 vCPUs (AMD EPYC, Intel Xeon).", "HSE06 single point without a core hole, in VASP, from a semilocal warm-up, 3 runs (120 atoms): 963 to 1,520 s each on 16 vCPUs (AMD EPYC).", "HSE06 single point with a core hole, in VASP, from a semilocal warm-up, 5 runs (120 atoms): 1,274 to 1,817 s each on 16 vCPUs (AMD EPYC, Intel Xeon).", "PBEsol single points without a core hole and with each, in VASP, from a semilocal warm-up, 4 runs (120 atoms): 191 to 499 s each on 16 vCPUs (AMD EPYC, Intel Xeon).", "PBEsol single point without a core hole, in VASP, from a semilocal warm-up (120 atoms): 118 s on 16 vCPUs (AMD EPYC)."]}